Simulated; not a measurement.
{"formula": "Ag2In2Se3S", "space_group": "C2", "property": "point defect", "of": {"defect": "S vacancy"}, "method": {"name": "HSE06 supercell at one k-point, with the atoms held where r²SCAN+rVV10 left them after a search in PBEsol, and corrected for its size", "program": "VASP 6.6.1, with our DFT code for the band gap and the permittivities, and pydefect 0.10.1 for the correction", "known_error": "Seven anion vacancies' levels were 0.5 eV from measured ones on average."}, "notes": ["Charges from +2 to −2 were calculated, in a supercell of 48 atoms whose images lie 11.3 Å apart. There, at one mean-value k-point, away from Γ, VASP relaxed 13 defect structures with PBEsol, and then, with r²SCAN+rVV10, the best at each charge that the defect held. A relaxation stops, often at its first step in the second functional, once it is predicted to gain under 4 meV more in the first or 8 meV in the second, and that gain is counted. One that runs out of steps may have up to 50 meV left. The size correction (after Kumagai and Oba) uses a static permittivity of 10.5 to 11.5 by axis.", "The remaining notes are on the crystal's structure and ground state.", "r²SCAN+rVV10 puts Cu's and Ag's filled d levels too high, so such a compound's gap is typically 0.6 to 1.1 eV too narrow, and can close."], "structure": {"cell": {"a": 13.032, "b": 6.131, "c": 5.966, "beta": 117.44}, "sites": [["Ag", "4c", 0.1118, 0, 0.8065], ["In", "4c", 0.1266, 0.5084, 0.3721], ["Se", "2a", 0, 0.7637, 0], ["Se", "4c", 0.2403, 0.2386, 0.2365], ["S", "2b", 0, 0.292, 0.5]], "relaxed_in": "r²SCAN+rVV10", "starting_structure": "a calculated one, made by putting other elements into a structure from the Materials Project or the Crystallography Open Database and relaxing it with the learned potential PET-OMat"}, "values": {"host_band_gap_eV": 1.17, "stable_charges": [2, 0], "transition_levels": [{"charges": "+2/0", "above_valence_band_eV": 0.36, "below_conduction_band_eV": 0.81}]}, "ground_state": {"method": "r²SCAN+rVV10", "program": "our DFT code", "energy_above_hull_meV_per_atom": 2, "magnetic_order": "none"}, "notes_on_the_results": {"notes": ["VASP then ran HSE06 on five of the defect's structures and on the perfect cell, with the atoms held. Those are the states that were stable in r²SCAN or might become so, and the hybrid hasn't tested any other charge. The valence-band top is the perfect cell's highest level, moved by r²SCAN's step from its k-point to the true top, and the gap of 1.2 eV is HSE06's by our DFT code.", "As the Fermi level rises through the gap, the defect's charge goes from +2 to 0. (+2/0) lies 0.36 eV above the valence-band top and 0.81 eV below the conduction-band bottom. It takes more than one electron at once (negative U), and there the charge +1 lies at most 0.36 eV higher (as 0 with a free hole). No negative state was found to be stable in the gap (though the crossing (0/−1) lies only 0.12 eV inside the conduction band).", "Counting from the valence-band top, the study from r²SCAN+rVV10's energies, in the same gap, has (+2/0) at 0.20 eV.", "At a charge of +2, its 2 nearest Ag (at first 2.49 Å away) move about 0.95 Å outwards, and its 2 nearest In (at first 2.50 Å away) move about 0.85 Å outwards. At a charge of 0, its 2 nearest Ag (at first 2.49 Å away) move about 0.7 Å inwards, and its 2 nearest In (at first 2.50 Å away) move about 0.5 Å inwards."]}, "run_times": {"this_property": ["Our DFT code, r²SCAN single point, 2 runs (8 atoms): 6 s (50 k-points) and 24 s (200 k-points) on 4 vCPUs (AMD EPYC).", "Our DFT code, r²SCAN single point with band energies (8 atoms, 135 k-points, bands at 179 k-points): 15 s on 16 vCPUs (AMD EPYC).", "Our DFT code, r²SCAN single point with band energies, 2 runs (8 atoms): 18 s (135 k-points, bands at 5 k-points) and 23 s (5×5×5 k-mesh, bands at 4 k-points) on 4 vCPUs (AMD EPYC).", "Our DFT code, HSE06 single point (8 atoms, 75 k-points): 78 s on 16 vCPUs (AMD EPYC).", "Our DFT code, r²SCAN DFPT Γ-point phonons, permittivity and Born charges with their ground state (8 atoms, 200 k-points, further k-points of its own for the field's response): 2.3 min on 16 vCPUs (AMD EPYC).", "pydefect, finite-size charge corrections, 18 runs: 2 to 3 s each on 4 vCPUs (AMD EPYC), summing to 42 s.", "Its runs, timed or not, include those on the perfect crystal, and the semilocal search for the defect's structures."]}}